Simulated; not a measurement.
{"formula": "Y3GeC", "space_group": "Cmcm", "property": "a calculation that gave no result", "of": {"calculation": "magnetocrystalline anisotropy", "settings": {"functional": "r2SCAN", "self-consistent": false}}, "method": {"name": "magnetocrystalline anisotropy, for the crystal as relaxed in r²SCAN", "program": "dft"}, "notes": ["The remaining notes are on the crystal's structure and ground state.", "r²SCAN can give a metal moments that are too large, or that the real one lacks, and can choose the wrong order."], "structure": {"cell": {"a": 3.735, "b": 12.46, "c": 9.543}, "sites": [["Y", "4c", 0, 0.0596, 0.25], ["Y", "8f", 0, 0.3727, 0.0534], ["Ge", "4c", 0, 0.7471, 0.25], ["C", "4a", 0, 0, 0]], "relaxed_in": "r²SCAN", "starting_structure": "a calculated one from the Alexandria database"}, "ground_state": {"method": "r²SCAN", "program": "dft", "energy_above_hull_meV_per_atom": 12, "magnetic_order": "ferromagnetic", "kind_of_order_is_decided_in_this_method": false}, "notes_on_the_results": {"notes": ["The anisotropy is not settled, since the spins' response to spin–orbit coupling could not be solved."]}, "run_times": {"this_calculation": ["r²SCAN single point with force-theorem magnetic anisotropy, stopped by an error (10 atoms, 192 k-points, spin-polarised): 69 s on 16 vCPUs (Intel Xeon)."]}}